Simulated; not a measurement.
{"formula": "Sc4AgAu3", "space_group": "R-3m", "property": "relaxed structure and formation energy", "method": {"name": "r²SCAN", "program": "our DFT code", "known_error": "On alloys and other crystals with few anions or none in our tests, it missed measured formation enthalpies by 0.05 eV per atom and volumes by 1.5% on average. Its competing phases and elements may have used any of our builds. Put on one zero, their energies agreed within 0.13 meV per atom in nine of ten, but about one magnetic run in fifty ended in another state."}, "notes": ["A learned potential took the relaxation's first steps, and DFT finished it. No distortion of lower symmetry was looked for, except any that an order of spins or orbitals brings, so the crystal may be unstable against one.", "The values with spin–orbit coupling rest on a further run, with no atom moved. All the others leave it out. In our tests on six compounds, our DFT code and VASP differed by 0.01 eV per atom on average in the coupling's effect on the formation energy.", "The hull is built from a list of measured and predicted phases of these elements, in the same method. Most of those were relaxed by a learned potential and then loosely by DFT, which in a few left the potential's cell as it was.", "In our tests the cohesive energies of 22 transition metals missed by 0.4 eV per atom on average, and a compound carries its elements' errors in proportion.", "The states at the Fermi level are averaged over about 0.1 eV.", "A label such as Sc1 counts that element's sites, in the structure's order.", "The formation energy is relative to hcp Sc (ferromagnetic in r²SCAN, unlike the real metal; the moments lower that metal by about 40 meV per Sc atom), fcc Ag and fcc Au.", "Our list of phases has no other structure of this formula, so none was compared."], "structure": {"cell": {"a": 4.789, "c": 23.562}, "sites": [["Sc", "6c", 0, 0, 0.1268], ["Sc", "6c", 0, 0, 0.3772], ["Ag", "3a", 0, 0, 0], ["Au", "3b", 0, 0, 0.5], ["Au", "6c", 0, 0, 0.2557]], "relaxed_in": "r²SCAN", "before_relaxation": {"source": "a calculated one from the Alexandria database", "space_group": "R-3m", "cell": {"a": 4.82, "c": 23.658}, "sites": [["Sc", "6c", 0, 0, 0.1267], ["Sc", "6c", 0, 0, 0.377], ["Ag", "3a", 0, 0, 0], ["Au", "3b", 0, 0, 0.5], ["Au", "6c", 0, 0, 0.255]]}}, "values": {"formation_energy_eV_per_atom": -0.723, "energy_above_hull_meV_per_atom": 3, "cohesive_energy_eV_per_atom": 4.38, "band_gap_eV": 0.0, "states_at_fermi_level_per_eV_per_atom": 0.6, "unenhanced_sommerfeld_coefficient_mJ_per_K2_per_mol_of_atoms": 1.42, "density_g_per_cm3": 9.35, "volume_Å3_per_atom": 19.5, "magnetic_order": "none", "formation_energy_with_spin_orbit_eV_per_atom": -0.753, "band_gap_with_spin_orbit_eV": 0.0, "states_at_fermi_level_with_spin_orbit_per_eV_per_atom": 0.61, "dimensions_of_bonding": 3, "is_polar": false, "nearest_neighbours_Å": {"Sc–Au": 2.86, "Sc–Ag": 2.95}, "neighbours": {"Sc1": "7 Au (3 at 2.92, 3 at 3.00 and 1 at 3.04 Å), 1 Ag at 2.99 Å and 6 Sc (3 at 3.34 and 3 at 3.39 Å)", "Sc2": "5 Au (1 at 2.86, 3 at 2.88 and 1 at 2.89 Å), 3 Ag at 2.95 Å and 6 Sc (3 at 3.39 and 3 at 3.45 Å)", "Ag": "8 Sc (6 at 2.95 and 2 at 2.99 Å) and 6 Au at 3.32 Å", "Au1": "8 Sc (2 at 2.89 and 6 at 2.92 Å) [cube]", "Au2": "8 Sc at 2.86 to 3.04 Å and 3 Ag at 3.32 Å"}, "shortest_distances_of_other_pairs_Å": {"Au–Au": 3.47}, "lowest_mixture_of_other_formulas": [{"formula": "ScAu", "space_group": "Cmcm", "share_of_atoms": 0.625, "formation_energy_eV_per_atom": -0.86, "structure_is_by_analogy": true}, {"formula": "ScAg2", "space_group": "I4/mmm", "share_of_atoms": 0.188, "formation_energy_eV_per_atom": -0.292, "structure_is_from": "the Materials Project"}, {"formula": "Sc2Au", "space_group": "Pnma", "share_of_atoms": 0.188, "formation_energy_eV_per_atom": -0.715, "structure_is_from": "the Materials Project"}], "energy_above_that_mixture_meV_per_atom": 3}, "notes_on_the_results": {"notes": ["The ScAu in the mixture lies 5 meV per atom below a measured form, which is in space group Pm-3m (COD 1510291).", "The relaxed crystal is itself among the listed phases, one from Alexandria.", "No lower state came from starting with parallel or opposed spins."]}, "run_times": {"relaxation_and_ground_state": ["The learned potential PET-MAD, first guess at the structure, which DFT may not use (8 atoms): 12 s on 4 vCPUs (Intel Xeon).", "Our DFT code, r²SCAN single point, 11 runs: from 9 s (8 atoms, 64 k-points, spin-polarised) to 29 s (16 atoms, 121 k-points, spin-polarised, light settings) on 4 vCPUs (AMD EPYC), summing to 3.5 min.", "Our DFT code, r²SCAN relaxation (8 atoms, 256 k-points, 5 steps): 16 s on 4 vCPUs (AMD EPYC).", "Our DFT code, r²SCAN single point with band energies (8 atoms, 256 k-points, bands at 154 k-points): 29 s on 4 vCPUs (AMD EPYC).", "Our DFT code, r²SCAN single point with density of states (8 atoms, 108 k-points, 864-point k-mesh for the density of states): 20 s on 4 vCPUs (AMD EPYC).", "Our DFT code, r²SCAN+SOC single point with density of states (8 atoms, 108 k-points, 864-point k-mesh for the density of states): 17 s on 16 vCPUs (AMD EPYC).", "Together these used 24 vCPU-minutes."]}}